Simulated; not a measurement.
{"formula": "Be2SiO4", "space_group": "R-3", "property": "relaxed structure and ground state", "method": {"name": "PBE", "program": "VASP 6.6.1", "in_general": "The crystal is relaxed with density functional theory in VASP, a plane-wave PAW code, using PBE, a GGA functional, with spin. DFT starts from a learned potential's guess (PET-MAD or PET-OMat) where that lies near the starting structure, and from the starting structure too where the guess goes far. A few collinear magnetic orders are tried wherever a moment survives, and the relaxation keeps the starting symmetry unless such an order lowers it. All this is at 0 K, for perfectly ordered crystals, without zero-point energy, spin–orbit coupling, a Hubbard U or long-range dispersion forces. VASP gives the energies, forces and stresses, and our own optimiser moves the atoms and the cell, with the stress corrected for the finite cutoff."}, "values": {"volume_Å3_per_atom": 9.07, "density_g_per_cm3": 2.88, "formation_energy_eV_per_atom": -2.751, "band_gap_eV": 5.82, "least_direct_gap_eV": 5.86, "magnetic_order": "none"}, "structure": {"cell": {"a": 12.591, "c": 8.324}, "sites": [["Be", "18f", 0.0155, 0.2098, 0.4157], ["Be", "18f", 0.0169, 0.2113, 0.0845], ["Si", "18f", 0.0156, 0.2113, 0.75], ["O", "18f", 0, 0.667, 0.5834], ["O", "18f", 0.0863, 0.2084, 0.5848], ["O", "18f", 0.0877, 0.2093, 0.2497], ["O", "18f", 0.0872, 0.2095, 0.9153]], "relaxed_in": "PBE", "starting_structure": "a measured one from the Crystallography Open Database", "before_relaxation": {"space_group": "R-3", "cell": {"a": 12.472, "c": 8.251}, "sites": [["Be", "18f", 0.0159, 0.2102, 0.4156], ["Be", "18f", 0.0178, 0.2119, 0.0846], ["Si", "18f", 0.016, 0.2116, 0.7499], ["O", "18f", 0.0001, 0.6672, 0.5834], ["O", "18f", 0.0866, 0.2089, 0.5849], ["O", "18f", 0.0885, 0.2097, 0.2497], ["O", "18f", 0.0878, 0.2101, 0.915]]}}, "measured": ["Measured at an unlisted temperature: a = 12.472 Å and c = 8.251 Å (Downs and Gibbs, American Mineralogist 72, 769, 1987; COD 9001088). The relaxed volume is 2.8% larger. In the measured cell, the relaxed fractional coordinates put every atom within 0.01 Å of its measured place."], "notes_on_the_results": {"notes": ["Relaxed Be₂SiO₄: space group R-3, 42 atoms in the primitive cell, 9.07 Å³ per atom, 2.88 g/cm³", "Neighbours: Be1 and Be2 have 4 O at 1.65 to 1.67 Å [BeO₄ tetrahedron, angles 108 to 114°]. Si has 4 O at 1.65 Å [SiO₄ tetrahedron]. O1, O2, O3 and O4 have 1 Si at 1.65 Å and 2 Be at 1.65 to 1.67 Å. The shortest Be–Be distance is 2.76 Å, Be–Si 2.78 Å and Si–Si 3.76 Å.", "Formation energy: −2.751 eV per atom, from hcp Be (space group P6_3/mmc), Si (space group Fd-3m) and O₂ molecules.", "Magnetism: no moments survive from a start with parallel spins.", "Band gap (PBE): 5.82 eV, indirect, from a point near k = (0, 0, 0.31) to Γ. At their nearest, the two edges' k-points lie 0.24 Å⁻¹ apart. The least direct gap is 5.86 eV, at Γ. Here k is in the reciprocal axes of the conventional cell."]}, "run_times": {"this_calculation": ["The learned potential PET-MAD, first guess at the structure, which DFT may not use (42 atoms): 22 s on 4 vCPUs (AMD EPYC).", "VASP, PBE single point, 2 runs (42 atoms): 81 s (3×3×3 k-mesh, spin-polarised, light settings) and 88 s (4×4×4 k-mesh) on 32 vCPUs (AMD EPYC).", "The learned potential PET-OMat, finite-difference Hessian to precondition DFT's relaxation (42 atoms): 11 s on 4 vCPUs (AMD EPYC).", "VASP, PBE relaxation (42 atoms, 3×3×3 k-mesh, 3 steps): 3.0 min on 32 vCPUs (AMD EPYC).", "VASP, PBE single point with band energies (42 atoms, 3×3×3 k-mesh, bands at 61 k-points): 3.9 min on 32 vCPUs (AMD EPYC).", "Together these used 5.2 vCPU-hours."]}}